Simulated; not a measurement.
{"formula": "EuIBr", "space_group": "Pnma", "property": "electric field gradients and quadrupole couplings", "method": {"name": "r²SCAN+rVV10", "program": "dft", "known_error": "In our tests on 74 crystals, none a known magnet or with a U, 83 quadrupole couplings lay typically 10% from the measured ones, but small ones can be far off, and in four salts with nearly degenerate d orbitals Fe's Mössbauer splittings were mostly 1.6 to 3 times too large."}, "notes": ["The gradients are for atoms at rest. Vzz is the tensor's principal value of largest size. A coupling is the size of eQVzz/h, for the isotope's tabulated quadrupole moment Q (Stone, IAEA, INDC(NDS)-0833, 2021).", "Spin–orbit coupling is left out, which can move the gradients at and beside Eu and I. In our tests it moved some heavy elements' by next to nothing, and Bi's in Bi₂Se₃ by over half.", "We haven't compared a gradient at Eu with measurement, so the known error doesn't cover it.", "The gradients are those of the magnetic state, whose order, uneven filling of the orbitals or slight distortion can give a site a gradient or an asymmetry that the structure's symmetry forbids. Where it makes a site's atoms differ, the largest is given. An NQR line leaves out the hyperfine field of that order, which would split it.", "The remaining notes are on the crystal's structure and ground state.", "r²SCAN can make the volume of a compound of divalent Eu 5% too small.", "r²SCAN puts europium's filled 4f states too high, so the real gap may be much wider than r²SCAN's.", "With spin–orbit coupling a gap in r²SCAN+rVV10 is usually too narrow, so it needn't be nearer the real one than the gap without.", "r²SCAN+rVV10 can choose the wrong magnetic order, or give one to a crystal that really has none."], "caution": "Some of these results are doubtful; see the notes after them.", "structure": {"cell": {"a": 8.339, "b": 4.743, "c": 9.686}, "sites": [["Eu", "4c", 0.2265, 0.25, 0.1291], ["I", "4c", 0.4734, 0.25, 0.8327], ["Br", "4c", 0.3554, 0.25, 0.4356]], "relaxed_in": "r²SCAN+rVV10", "starting_structure": "a measured one from the Crystallography Open Database"}, "values": {"sites": {"Eu": {"Vzz_1e21_V_per_m2": 4.17, "asymmetry": 0.91, "isotope": "151Eu", "quadrupole_coupling_size_MHz": 91.1, "highest_NQR_line_MHz": 24.4}, "I": {"Vzz_1e21_V_per_m2": -8.83, "asymmetry": 0.03, "isotope": "127I", "quadrupole_coupling_size_MHz": 147, "highest_NQR_line_MHz": 44.1}, "Br": {"Vzz_1e21_V_per_m2": 5.22, "asymmetry": 0.24, "Vzz_axis": "at 50° to its shortest bond (to Eu)", "isotope": "79Br", "quadrupole_coupling_size_MHz": 39.0, "highest_NQR_line_MHz": 19.7}}}, "ground_state": {"method": "r²SCAN+rVV10", "program": "dft", "energy_above_hull_meV_per_atom": 0, "magnetic_order": "ferromagnetic"}, "notes_on_the_results": {"notes": ["By Löwdin's projections, Br's p orbital along the axis of Vzz holds 1.77 electrons, and the two across it 1.81 each on average. These counts move charge from anions to cations, so they compare only between sites with like neighbours, and to about 0.03 electron. In our tests an imbalance of under 0.2 electron followed the gradient poorly.", "Where the asymmetry is near 1, Vzz's sign and axis say little."]}, "run_times": {"this_property": ["r²SCAN+rVV10 single point with electric field gradients (12 atoms, 112 k-points, spin-polarised): 44 s on 16 vCPUs (AMD EPYC).", "r²SCAN+rVV10 single point (12 atoms, 112 k-points, spin-polarised): 53 s on 16 vCPUs (AMD EPYC).", "Together these used 26 vCPU-minutes."]}}